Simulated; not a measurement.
{"title": "Diffusion of Re through RuAl, by Al vacancies", "series": ["Guests in RuAl, on the Al site", "Re in intermetallic compounds, on a host atom's site"], "method": "Plane-wave PAW DFT in our DFT code, in a neutral periodic cell of the ideal crystal, of fixed size, at 0 K, with no zero-point energy or spin–orbit coupling. The learned potentials PET-MAD-S 1.6 and PET-OMat-S 1.0 proposed starting structures, and give none of the values. r²SCAN relaxed them with quicker settings: a 2×2×2 k-mesh, a smearing of 0.2 eV, coarser grids, larger cores for a host's late metals, and plane waves that fade out around 390 eV. r²SCAN's energies are single points at those structures, on a 5×5×5 mesh (interpolated from a coarser one) with that cutoff at 450 eV and a search for lower electronic and magnetic states, and are extrapolated from a smearing of 0.1 eV to none. PBEsol, RPBE and optB86b-vdW gave single points on the coarse mesh, with spin only where r²SCAN has moments and with those structures stretched to each one's own lattice, and take r²SCAN's correction for the mesh.", "search": "As the barrier was high, each potential led a search of its own. In the one that is kept, the potential found 12 forms and tried 49 paths between them. Over both, r²SCAN made 32 relaxations, screened the saddles that could matter by single points, and made 7 climbing-image elastic bands, from bent starts. No saddle's vibrations were calculated. The search allows one vacancy, within 5.4 Å of the guest, and at most one host atom on a wrong site, so it leaves out clusters of vacancies. This is diffusion through the perfect lattice, while in a real film grain boundaries are often much faster.", "definitions": "The migration barrier is the highest saddle of the lowest path found on which the guest can travel without end, over the defect's lowest form. The pair has to travel as a whole, so the vacancy must also get round the guest, or leave it and come back. A binding energy is positive where the two attract. The activation energies are the highest saddle over the lone guest on its site, with and without the cost of making the vacancy, and hold at low temperature while few guests are paired. But where a vacancy costs less than the binding energy, most guests on these sites are paired in equilibrium, so the one with equilibrium vacancies counts from the pair, and equals the migration barrier. Clusters aren't allowed for. A guest that prefers another sort of site has to pay that difference too. A removed host atom goes to a reservoir at either of two limits. Each is where the host meets that pure element (hexagonal close-packed Ru; face-centred cubic Al) or, if that comes first, where the other element's vacancies cost nothing. Each method has its own limits, which are named as in r²SCAN. These are outer bounds, which ignore antisites, the host's other compounds and any that the guest would form. A relaxation volume is by how much the defect would swell a free crystal, and directions are on the conventional cell's three axes.", "known_errors": "Against measurements, the main method's activation energies with equilibrium vacancies, taken at a pure element's chemical potential or midway between the two and not at these records' narrower limits, were 51% off on average (2.25 eV, and at worst 101% too high, for Mo in MoSi₂) for 10 cases in TiC, ZrC, NbC, NiAl, MoSi₂, TiSi₂, CoSi₂ and TiN, and 9 were too high. That misses our mark for the values. The other functionals erred alike. The cell's size and the search's limits explain a part. The rest, which wasn't tested, is probably that real samples are off stoichiometry, and diffuse by clusters of defects or along boundaries. So diffusion in a real film may be many decades faster. The barrier wasn't checked apart from the other terms. In tests, a final mesh 1.6 times as dense moved 9 barriers by 0.01 eV on average (0.4% of their size, and 0.03 eV at most), and 21 vacancies' formation energies by 0.03 eV on average (1.4% of their size, and 0.13 eV at most). Cells of twice the size moved 14 barriers by 0.09 eV on average (3.0% of their size, and 0.39 eV at most), and 12 vacancies' formation energies by 0.07 eV on average (2.3% of their size, and 0.29 eV at most). VASP in our DFT code's place moved 7 barriers by 0.01 eV on average (0.3% of their size, and 0.02 eV at most), and 4 vacancies' formation energies by 0.01 eV on average (0.3% of their size, and 0.02 eV at most). The search can miss a lower path or form. Of 53 routes that a test searched again, twice as hard and with other potentials, 4 ended with a saddle or a resting form over 0.1 eV lower, and 2 with one that much higher, by up to 23% of the barrier. Binding energies are less sure in proportion. The denser mesh moved 7 of them by 0.03 eV on average (9% of their size, and 0.06 eV at most), and the larger cells moved 10 by 0.04 eV (10%, and 0.14 eV at most).", "doubts": ["Some of these results are doubtful; see the notes after them."], "host": {"name": "RuAl", "structure": "CsCl type", "space_group": "Pm-3m (221)", "r²SCAN lattice constants, Å": [2.983, 2.983, 2.983], "r²SCAN bulk modulus, GPa": 220, "supercell": "108 sites, at least 12.66 Å from their images", "formation energy, eV per atom": {"r²SCAN": -0.71, "PBEsol": -0.63, "RPBE": -0.63, "optB86b-vdW": -0.63}, "r²SCAN mean Bader charges, e": {"Ru": -2.12, "Al": 2.12}, "r²SCAN chemical potentials, in eV from the pure elements'": {"Ru-rich": {"Ru": 0.0, "Al": -1.42}, "Al-rich": {"Ru": -1.42, "Al": 0.0}}}, "values": {"migration barrier, eV": {"r²SCAN": 4.87, "PBEsol": 4.75, "RPBE": 4.33, "optB86b-vdW": 4.51}, "vacancy's formation energy, eV": {"against pure Al": {"r²SCAN": 3.77, "PBEsol": 3.79, "RPBE": 3.54, "optB86b-vdW": 3.7}, "Ru-rich": {"r²SCAN": 2.35, "PBEsol": 2.54, "RPBE": 2.27, "optB86b-vdW": 2.45}, "Al-rich": {"r²SCAN": 3.77, "PBEsol": 3.79, "RPBE": 3.54, "optB86b-vdW": 3.7}}, "activation energy with equilibrium vacancies, eV": {"Ru-rich": {"r²SCAN": 7.14, "PBEsol": 7.12, "RPBE": 6.46, "optB86b-vdW": 6.78}, "Al-rich": {"r²SCAN": 8.56, "PBEsol": 8.37, "RPBE": 7.73, "optB86b-vdW": 8.04}}, "the lone vacancy": "It rebuilds itself, which gains 0.94 eV in r²SCAN with the quicker settings. Empty or shared site: Ru. An atom of Ru stands on a site of Al.", "binding energy of the lowest pair, eV": {"r²SCAN": 0.08, "PBEsol": 0.17, "RPBE": 0.14, "optB86b-vdW": 0.17}, "activation energy at a fixed concentration of vacancies, eV": {"r²SCAN": 4.79, "PBEsol": 4.58, "RPBE": 4.19, "optB86b-vdW": 4.34}, "the path's highest hop that moves the guest": {"in which": "the guest moves 2.84 Å", "its top over the lowest pair, eV": {"r²SCAN": 4.87, "PBEsol": 4.75, "RPBE": 4.33, "optB86b-vdW": 4.51}}, "directions": "That barrier is for travel in all three dimensions.", "agreement": "r²SCAN, PBEsol, RPBE and optB86b-vdW put the migration barrier from 4.33 to 4.87 eV, a spread of 11% of r²SCAN's value."}, "rates": {"about": "Each is log₁₀ of a rate in s⁻¹, as ν exp(−E/kT) with that functional's energy. ν is 3.6 THz, the frequency in a sine-shaped well of the limiting hop's r²SCAN height, length and mass. That leaves out the entropy and the number of equivalent hops, which can add two or more decades, and an error of 0.1 eV is 0.75 decades at 400 °C.", "one pair's passages over the highest saddle": {"100 °C": {"r²SCAN": -53.3, "PBEsol": -51.6, "RPBE": -45.9, "optB86b-vdW": -48.3}, "400 °C": {"r²SCAN": -23.9, "PBEsol": -23.0, "RPBE": -19.9, "optB86b-vdW": -21.2}, "800 °C": {"r²SCAN": -10.3, "PBEsol": -9.8, "RPBE": -7.8, "optB86b-vdW": -8.6}}}, "the lowest form, in r²SCAN": {"form": "The guest is on a site of Al, 0.13 Å from its centre. Empty or shared site: Ru (2.5 Å from the guest). An atom of Ru (2.8 Å from the guest) stands on a site of Al.", "guest's nearest atoms' distances, Å": {"Ru": [2.52, 2.56, 2.56, 2.59, 2.62, 2.62, 2.62, 2.76], "Al": [2.95, 2.95, 3.08, 3.08, 3.09]}, "guest's Bader charge, e": 0.25, "guest's Bader volume, Å³": 16.0, "guest's moment, μB": -0.02, "relaxation volume, Å³": 0.0, "atoms around the guest (x y z from it, Å)": "Ru 1.41 1.53 -1.41; Ru -1.58 -1.38 -1.46; Ru 1.46 -1.38 1.59; Ru -1.55 -1.39 1.55; Ru -1.50 1.53 1.51; Ru -1.55 1.56 -1.44; Ru 1.44 1.56 1.55; Ru 0.04 -2.76 -0.04; Al 2.95 0.08 0.06; Al -0.05 0.08 -2.95; Al -3.07 0.11 0.06; Al -0.06 0.11 3.08; Al -0.06 3.09 0.05"}, "the highest saddle, in r²SCAN": {"on a hop in which": "the guest moves 2.84 Å", "guest's nearest atoms' distances, Å": {"Ru": [2.32, 2.32, 2.37, 2.41]}, "guest's Bader charge, e": 0.36, "guest's Bader volume, Å³": 17.3, "guest's moment, μB": 0.0, "relaxation volume, Å³": 3.6, "atoms around the guest (x y z from it, Å)": "Ru -1.82 0.00 -1.44; Ru 1.94 0.00 -1.28; Ru -1.39 0.00 1.92; Ru 1.61 0.00 1.79; Al 0.15 -1.44 -2.73; Al 0.15 1.44 -2.73; Ru -1.28 -2.77 -1.10; Ru -1.28 2.77 -1.10; Al -2.93 -1.52 0.40; Al -2.93 1.53 0.40; Ru 1.56 2.83 -1.10; Ru 1.56 -2.83 -1.10"}, "path": {"about": "Energies here are r²SCAN's with the quicker settings, over form A, which is the lowest with the final ones. These hops can be repeated without end, and each round advances the guest by 1.72 Å along [1 1 1] on average.", "forms": {"A": {"energy, eV": 0.0, "form": "The guest is on a site of Al, 0.13 Å from its centre. Empty or shared site: Ru (2.5 Å from the guest). An atom of Ru (2.8 Å from the guest) stands on a site of Al."}, "B": {"energy, eV": 0.85, "form": "The guest is on a site of Al, 0.07 Å from its centre. Empty site: Al (2.9 Å from the guest)."}, "C": {"energy, eV": 0.96, "form": "The guest is on a site of Al, 0.06 Å from its centre. Empty site: Al (4.2 Å from the guest)."}}, "hops": [{"from": "A", "to": "B", "in which": "an atom of Ru moves 2.34 Å", "top, eV": 1.92}, {"from": "B", "to": "C", "in which": "an atom of Al moves 3.04 Å", "top, eV": 3.49}, {"from": "C", "to": "B", "in which": "an atom of Al moves 3.04 Å", "top, eV": 3.49}, {"from": "B", "to": "B", "in which": "the guest moves 2.84 Å", "top, eV": 4.94}, {"from": "B", "to": "A", "in which": "an atom of Ru moves 2.34 Å", "top, eV": 1.92}]}, "notes_on_the_results": {"doubts": ["The final run for the lone vacancy fell 0.07 eV into another electronic or magnetic state, and the atoms weren't relaxed again."]}, "run_times": ["r²SCAN relaxation of the perfect supercell, in our DFT code (108 atoms): 33 s on 16 vCPUs (AMD EPYC).", "r²SCAN single points at the full cutoff, on the fine mesh with a search for lower electronic states, and on the coarse mesh, in our DFT code, 2 runs (107 to 108 atoms): 963 to 1,224 s each on 16 vCPUs (AMD EPYC).", "single points in PBEsol, RPBE, optB86b-vdW, in our DFT code, 2 runs (107 to 108 atoms): 70 to 1,050 s each on 8 vCPUs (AMD EPYC).", "relaxations of a reference crystal or molecule in each functional, in our DFT code, 8 runs (1 to 2 atoms): 5 to 14 s each on 8 vCPUs (AMD EPYC).", "a search for forms and paths with the learned potential PET-MAD-S 1.6, which only proposes structures (107 atoms): 875 s on 8 vCPUs (AMD EPYC).", "a stretch of the search for the lowest path, which is many r²SCAN relaxations and elastic bands, in our DFT code, 2 runs (107 atoms): 258 to 313 s each on one H100.", "a search for forms and paths with the learned potential PET-OMat-S 1.0, which only proposes structures (107 atoms): 569 s on 8 vCPUs (Intel Xeon).", "r²SCAN single points at the full cutoff, on the fine mesh with a search for lower electronic states, and on the coarse mesh, in our DFT code, 4 runs (107 to 108 atoms): 32 to 71 s each on one H100.", "single points in PBEsol, RPBE, optB86b-vdW, in our DFT code, 2 runs (107 to 108 atoms): 12 to 71 s each on one H100.", "a search for single sites' forms with the learned potential PET-MAD-S 1.6, which only proposes structures, 2 runs (107 to 108 atoms): 106 to 123 s each on 4 vCPUs (Intel Xeon).", "r²SCAN relaxations of one site, in our DFT code, 2 runs (107 to 108 atoms): 65 to 78 s each on 8 vCPUs (AMD EPYC)."]}